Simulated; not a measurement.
{"material": "amorphous SiO₂/largely crystalline HfO₂ with an oxide layer of 50% Ra and 50% Zr", "family": "dipole layers between amorphous silica and largely crystalline hafnia", "design": {"dopant": "Zr", "codopant": "Ra", "share": 50}, "added_cations_1e14_per_cm2": {"Ra": 3.63, "Zr": 3.63}, "method": "Learned potentials made this structure. NEP89 quenched the two films, and PET-MAD relaxed them, and then, with every mass set to 25 u, melted the middle of the stack at 5000 K, held it at 3200 K for 4.5 ps, cooled it to 1400 K in 9 ps and then to 100 K, and relaxed it. r²SCAN at 500 eV (PAW, Γ point, dipole correction) then relaxed it for up to 12 steps, towards 0.12 eV/Å. Atoms tagged 0 stayed where the potentials put them, and those tagged 2 moved as one body. The undoped stacks' and crystalline oxides' values were calculated beforehand in the DFT code, with the same PAW files. A threshold shift is the vacuum step of a blank, which is the same stack with a layer of HfO₂, less this stack's.", "check_against_measurements": "This method missed its check: for six elements, differences between mean shifts were 0.32 V off, where 0.25 was allowed and predicting no change gives 0.44. That supports a large change's direction, and not its size. The other quantities are unchecked. No measured shift was compared for Ra. No measured shift was compared for Zr.", "limits": "There is no silicon channel, gate metal or fixed charge, and the layer was put at the interface by hand. The potentials have no explicit long-range electrostatics. PET-MAD's energies favour large dipoles more than r²SCAN's do, so it probably exaggerates differences between layers. The slab's free faces can set its gap. The melt's height is fixed by an assumed volume for each oxide, which the added thickness mostly repeats.", "note": "This is one small glass. Its step scatters from glass to glass by 0.6 to 1.2 V, depending on the layer, so only the mean of many is a prediction. A state's shares are as the DFT code divides it among the atoms, and another division would give other shares.", "zero_of_the_shifts": "The blank only adds HfO₂ to HfO₂, which should shift nothing, yet its vacuum step lies 0.26 ± 0.05 V from that of the stack with no layer, for an unknown cause. So the zero of these shifts is unsure by about that much, and those from the blank were mostly more negative than the measured ones.", "threshold_shift_of_all_cells_V": {"mean": -0.737, "standard_error": 0.071, "cells": 128, "mean_from_the_stack_with_no_layer": -0.472}, "r2SCAN": {"vacuum_step_hafnia_less_silica_eV": 0.524, "slab_gap_eV": 3.357, "highest_filled_state_shares": {"O": 0.95, "Si": 0.0, "Hf": 0.05, "Zr": 0.0, "Ra": 0.0}, "lowest_empty_state_shares": {"O": 0.7, "Si": 0.29, "Hf": 0.0, "Zr": 0.0, "Ra": 0.01}, "threshold_shift_V": -2.385, "largest_force_left_eV_per_angstrom": 0.164, "dopants": {"Ra": {"effective_coordination_number": 5.71, "oxygen_bond_angstrom": 2.75, "share_of_its_oxygens_on_Si": 0.26, "share_of_its_oxygens_on_Hf": 0.63}, "Zr": {"effective_coordination_number": 4.55, "oxygen_bond_angstrom": 2.033, "share_of_its_oxygens_on_Si": 0.5, "share_of_its_oxygens_on_Hf": 0.5}}, "Si_O_Si_bridges": 41, "oxygens_on_one_Si": 13, "O_O_bonds": 0}, "structure_from_the_learned_potentials": {"cell_angstrom": [10.5, 10.5, 29.0], "elements": "O O O O Si O Si O O O O O Si O O Si Si Si O Si Si O O O Si O Si O O Si O O O Si O O O O O Si Si O O Si O O O O O Si Si O O O O O O Si Si O Si O O O Si Si O O Si O O Si O Hf Hf O O O O O O O O O O O O Hf O O Hf Hf O O O Hf Hf O O Hf O Hf Hf O Hf Hf Hf Hf O O Hf O Hf O O O O O O O O O O Hf O O O O Hf Hf Hf Hf O O O O Hf O Hf O O Hf O O O Zr Ra O Zr O Ra O O Zr O O O O O Ra Zr Ra O O", "tags": "01001111001000010100011011110001001000001110110010001011111100011010110121211222221112211222122211121112112111222212111121112122211212222221211111111111111111111111", "positions_angstrom": [[7.958, 3.794, 7.392], [6.099, 8.314, 9.717], [5.118, 6.359, 5.092], [9.864, 5.05, 5.841], [3.055, 9.302, 9.37], [0.86, 3.115, 9.636], [4.994, 7.291, 10.434], [8.759, 9.403, 12.207], [9.252, 0.925, 7.543], [0.346, 1.408, 5.41], [3.558, 7.963, 10.085], [6.62, 9.999, 7.406], [1.799, 3.466, 8.354], [5.679, 4.941, 7.181], [5.818, 0.955, 5.233], [0.838, 6.818, 11.392], [1.825, 1.175, 6.088], [8.737, 7.828, 11.908], [1.164, 7.209, 6.299], [4.845, 2.131, 5.784], [5.746, 4.946, 5.548], [6.036, 3.589, 9.448], [4.47, 3.707, 11.539], [1.703, 10.051, 6.093], [3.429, 2.986, 12.591], [1.108, 9.274, 15.46], [5.484, 5.951, 15.675], [9.573, 9.992, 18.082], [5.318, 7.782, 7.422], [0.31, 5.913, 6.873], [3.46, 8.271, 5.747], [4.859, 5.788, 9.871], [8.858, 8.914, 8.572], [5.643, 9.071, 8.355], [1.278, 10.458, 12.812], [2.117, 8.838, 8.172], [7.311, 4.863, 5.083], [4.976, 3.59, 5.032], [1.847, 2.175, 7.376], [2.095, 8.552, 6.574], [9.608, 7.567, 9.179], [8.597, 7.185, 10.407], [7.566, 0.565, 9.632], [9.296, 1.217, 5.914], [0.49, 5.302, 10.996], [3.303, 3.77, 9.043], [4.357, 10.012, 8.673], [9.771, 6.56, 7.898], [0.545, 7.671, 9.991], [6.4, 3.652, 7.865], [5.002, 7.804, 5.822], [8.697, 2.614, 5.338], [2.205, 6.911, 12.223], [8.28, 0.032, 5.364], [8.905, 8.187, 14.971], [9.956, 3.003, 11.952], [3.819, 9.478, 12.504], [8.345, 10.437, 8.472], [7.526, 7.599, 14.379], [10.267, 7.441, 12.463], [6.719, 10.214, 5.769], [3.318, 1.574, 5.51], [5.481, 2.404, 7.294], [3.528, 1.381, 12.291], [0.631, 3.69, 11.15], [8.514, 4.124, 5.895], [2.378, 10.321, 10.412], [6.064, 8.851, 5.144], [4.585, 4.207, 9.974], [5.211, 7.227, 12.006], [1.253, 4.799, 7.605], [2.656, 0.018, 12.006], [6.128, 2.411, 22.145], [8.519, 9.638, 19.795], [7.593, 2.408, 23.537], [7.124, 6.217, 15.243], [7.41, 4.112, 20.17], [0.875, 5.911, 22.148], [0.875, 9.415, 22.144], [0.878, 2.414, 22.154], [8.851, 9.424, 21.947], [3.639, 7.665, 23.904], [4.681, 0.599, 20.338], [1.503, 5.996, 18.481], [10.036, 4.239, 20.224], [6.445, 4.156, 23.967], [3.602, 9.425, 21.948], [0.673, 0.63, 18.527], [4.235, 0.651, 15.678], [3.637, 4.163, 23.914], [5.015, 7.659, 22.438], [7.598, 5.908, 23.536], [7.441, 3.108, 17.882], [1.2, 7.664, 23.956], [8.853, 2.412, 21.955], [5.009, 0.661, 22.437], [5.023, 10.186, 14.072], [7.215, 8.837, 18.515], [4.492, 5.865, 14.425], [10.259, 0.664, 22.439], [4.268, 9.251, 18.006], [5.627, 7.684, 18.434], [2.866, 9.744, 16.476], [6.45, 7.659, 23.963], [2.95, 5.947, 19.904], [3.28, 9.398, 19.846], [7.598, 9.413, 23.533], [3.625, 2.243, 19.915], [10.141, 2.39, 18.236], [2.193, 0.792, 19.834], [2.347, 5.911, 23.533], [6.125, 9.41, 22.148], [2.346, 2.412, 23.542], [8.885, 4.163, 23.911], [2.229, 3.848, 19.736], [1.194, 0.661, 23.966], [3.52, 3.108, 14.204], [4.46, 5.835, 18.639], [9.375, 7.635, 20.037], [7.506, 0.882, 19.622], [8.884, 0.66, 23.912], [10.018, 0.699, 20.303], [4.768, 3.957, 20.378], [5.844, 4.292, 18.744], [6.442, 0.661, 23.962], [2.077, 1.175, 16.893], [3.636, 0.664, 23.91], [1.197, 4.165, 23.968], [10.262, 7.664, 22.435], [8.624, 2.465, 19.786], [8.665, 5.734, 19.823], [10.261, 4.16, 22.442], [4.498, 2.699, 18.042], [8.852, 5.914, 21.951], [8.89, 7.665, 23.904], [3.605, 5.909, 21.951], [2.346, 9.416, 23.532], [3.602, 2.416, 21.956], [5.01, 4.157, 22.442], [4.849, 7.875, 20.293], [6.126, 5.907, 22.152], [0.811, 4.167, 18.366], [1.758, 9.387, 18.175], [3.646, 8.675, 14.912], [6.348, 1.029, 13.961], [10.275, 9.514, 13.944], [10.454, 7.692, 17.26], [9.407, 0.572, 14.564], [3.475, 2.619, 16.276], [5.727, 4.524, 16.448], [7.41, 0.694, 16.519], [2.244, 7.753, 20.249], [1.92, 3.771, 16.682], [7.974, 4.54, 16.548], [9.473, 5.183, 17.828], [8.666, 3.444, 15.231], [7.742, 7.017, 12.88], [6.325, 8.685, 14.386], [1.96, 3.486, 12.115], [7.791, 1.596, 11.939], [3.765, 7.382, 13.343], [0.437, 2.631, 14.486], [5.196, 7.221, 16.555], [7.07, 6.023, 18.489]]}, "structure_after_r2SCAN": {"cell_angstrom": [10.5, 10.5, 29.0], "elements": "O O O O Si O Si O O O O O Si O O Si Si Si O Si Si O O O Si O Si O O Si O O O Si O O O O O Si Si O O Si O O O O O Si Si O O O O O O Si Si O Si O O O Si Si O O Si O O Si O Hf Hf O O O O O O O O O O O O Hf O O Hf Hf O O O Hf Hf O O Hf O Hf Hf O Hf Hf Hf Hf O O Hf O Hf O O O O O O O O O O Hf O O O O Hf Hf Hf Hf O O O O Hf O Hf O O Hf O O O Zr Ra O Zr O Ra O O Zr O O O O O Ra Zr Ra O O", "tags": "01001111001000010100011011110001001000001110110010001011111100011010110121211222221112211222122211121112112111222212111121112122211212222221211111111111111111111111", "positions_angstrom": [[7.958, 3.794, 7.392], [6.037, 8.294, 9.724], [5.118, 6.359, 5.092], [9.864, 5.05, 5.841], [3.032, 9.353, 9.366], [0.778, 3.074, 9.541], [4.9, 7.285, 10.431], [8.816, 9.304, 12.02], [9.252, 0.925, 7.543], [0.346, 1.408, 5.41], [3.486, 8.003, 10.078], [6.62, 9.999, 7.406], [1.799, 3.466, 8.354], [5.679, 4.941, 7.181], [5.818, 0.955, 5.233], [0.771, 6.839, 11.368], [1.825, 1.175, 6.088], [8.641, 7.716, 11.857], [1.164, 7.209, 6.299], [4.845, 2.131, 5.784], [5.746, 4.946, 5.548], [5.999, 3.613, 9.446], [4.316, 3.707, 11.521], [1.703, 10.051, 6.093], [3.219, 3.058, 12.583], [0.666, 9.499, 15.384], [5.119, 6.244, 15.665], [9.079, 10.26, 18.023], [5.318, 7.782, 7.422], [0.31, 5.913, 6.873], [3.46, 8.271, 5.747], [4.757, 5.798, 9.802], [8.858, 8.914, 8.572], [5.643, 9.071, 8.355], [1.096, 10.505, 12.649], [2.117, 8.838, 8.172], [7.311, 4.863, 5.083], [4.976, 3.59, 5.032], [1.847, 2.175, 7.376], [2.095, 8.552, 6.574], [9.554, 7.554, 9.191], [8.5, 7.077, 10.333], [7.58, 0.604, 9.642], [9.296, 1.217, 5.914], [0.711, 5.368, 10.709], [3.285, 3.746, 9.012], [4.357, 10.012, 8.673], [9.771, 6.56, 7.898], [0.434, 7.799, 10.043], [6.4, 3.652, 7.865], [5.002, 7.804, 5.822], [8.697, 2.614, 5.338], [2.076, 7.093, 12.242], [8.28, 0.032, 5.364], [8.378, 8.639, 14.808], [9.69, 3.372, 11.73], [3.689, 9.571, 12.322], [8.374, 10.446, 8.515], [7.096, 7.851, 14.221], [10.056, 7.082, 12.438], [6.719, 10.214, 5.769], [3.318, 1.574, 5.51], [5.481, 2.404, 7.294], [3.376, 1.411, 12.433], [0.514, 3.778, 10.99], [8.514, 4.124, 5.895], [2.326, 10.472, 10.286], [6.064, 8.851, 5.144], [4.532, 4.218, 9.97], [5.045, 7.144, 11.985], [1.253, 4.799, 7.605], [2.486, 0.087, 11.907], [5.542, 2.68, 22.095], [8.017, 9.908, 19.732], [7.007, 2.678, 23.488], [6.746, 6.5, 15.184], [6.886, 4.382, 20.141], [0.289, 6.181, 22.098], [0.29, 9.685, 22.095], [0.292, 2.684, 22.105], [8.265, 9.694, 21.897], [3.053, 7.934, 23.854], [4.137, 0.873, 20.289], [1.014, 6.256, 18.391], [9.509, 4.502, 20.172], [5.86, 4.426, 23.917], [3.016, 9.695, 21.899], [0.168, 0.895, 18.469], [3.8, 0.932, 15.643], [3.052, 4.432, 23.865], [4.429, 7.929, 22.388], [7.012, 6.178, 23.487], [6.948, 3.377, 17.863], [0.615, 7.933, 23.907], [8.268, 2.682, 21.906], [4.423, 0.931, 22.387], [4.584, 10.514, 14.004], [6.713, 9.095, 18.496], [4.112, 6.06, 14.445], [9.674, 0.934, 22.39], [3.729, 9.472, 17.962], [5.116, 7.975, 18.403], [2.397, 10.01, 16.412], [5.865, 7.929, 23.913], [2.439, 6.222, 19.823], [2.718, 9.654, 19.785], [7.012, 9.682, 23.484], [3.094, 2.517, 19.873], [9.634, 2.646, 18.158], [1.668, 1.071, 19.783], [1.762, 6.181, 23.484], [5.539, 9.68, 22.098], [1.76, 2.682, 23.492], [8.299, 4.433, 23.861], [1.695, 4.111, 19.685], [0.608, 0.931, 23.916], [3.202, 3.317, 14.163], [3.947, 6.121, 18.546], [8.879, 7.905, 20.035], [7.007, 1.146, 19.567], [8.299, 0.93, 23.862], [9.506, 0.97, 20.249], [4.214, 4.256, 20.329], [5.34, 4.584, 18.72], [5.856, 0.931, 23.913], [1.588, 1.424, 16.808], [3.05, 0.934, 23.861], [0.611, 4.435, 23.919], [9.677, 7.934, 22.385], [8.097, 2.735, 19.72], [8.154, 6.016, 19.784], [9.676, 4.43, 22.393], [3.97, 3.003, 18.011], [8.266, 6.184, 21.901], [8.304, 7.935, 23.854], [3.019, 6.179, 21.901], [1.761, 9.686, 23.482], [3.017, 2.686, 21.906], [4.424, 4.427, 22.392], [4.296, 8.121, 20.251], [5.54, 6.177, 22.102], [0.314, 4.436, 18.303], [1.247, 9.666, 18.104], [3.221, 9.004, 14.813], [6.091, 1.114, 13.926], [9.96, 9.796, 13.8], [9.902, 7.95, 17.159], [9.184, 0.955, 14.178], [3.003, 2.847, 16.26], [5.329, 4.833, 16.455], [7.236, 1.015, 16.394], [1.708, 8.013, 20.198], [1.432, 4.014, 16.618], [7.518, 4.769, 16.532], [8.98, 5.455, 17.787], [8.205, 3.643, 15.232], [7.496, 7.134, 12.816], [5.741, 8.742, 14.086], [1.758, 3.39, 11.995], [7.573, 1.833, 11.938], [3.647, 7.634, 13.335], [0.039, 3.158, 14.335], [4.826, 7.549, 16.486], [6.557, 6.316, 18.504]]}, "run_times": ["melt and quench of 2 cells with the learned potential PET-MAD, 64 runs (164 atoms): 1,951 to 5,797 s each on 4 vCPUs (AMD EPYC, Intel Xeon).", "r²SCAN relaxation, 128 runs (164 atoms): 260 to 1,866 s each on 16 vCPUs (AMD EPYC, Intel Xeon).", "HSE06 single point, 4 runs (164 atoms): 632 to 1,075 s each on 16 vCPUs (AMD EPYC, Intel Xeon)."]}